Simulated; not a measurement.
{"formula": "Mg7Ag2Ga", "space_group": "P3m1", "property": "orbital make-up of the electronic states", "method": {"name": "r²SCAN, with Löwdin's projections of the states", "program": "our DFT code", "known_error": "In our tests on 61 crystals, our DFT code and VASP agreed within 0.05 eV on a centre and 1 point on a share nine times in ten, but another choice of orbitals often changes a share by 10 to 60% of itself, and typically moves a centre by 0.1 eV, or by 0.3 for an early metal's d and 0.7 for a metal's p."}, "notes": ["Our DFT code projects the states on free atoms' orbitals, made orthogonal by Löwdin's method, and our own script averages over energy, so counts and shares are approximate.", "A shell's centre is the mean energy of the middle 80% of its filled states, over all its element's atoms, and its marks are the means around their 10% and 90% points. Its count includes its share of the bonds, so a formally empty shell has one too.", "Energies are from the Fermi level, and states are counted down to −12 eV, or −17 for Ga 4s and Ga 4p. A shell may have gaps between its marks, so its centre is a mean and needn't be a level. Weight in a distant band can pull a mark far out, and the centre too.", "Densities of states are of both spins, and are converged to about 5%, except beside narrow peaks and in dips. Those at the Fermi level are averaged over about 0.1 eV, so beside a steep edge they take in its tail."], "caution": "Some of these results are doubtful; see the notes after them.", "values": {"filled_shells": {"Ag 4d": {"electrons_per_atom": 9.9, "centre_eV": -5.44, "lower_mark_eV": -5.7, "upper_mark_eV": -5.1}, "Ga 4s": {"electrons_per_atom": 1.7, "centre_eV": -6.44, "lower_mark_eV": -8.1, "upper_mark_eV": -2.6}, "Ga 4p": {"electrons_per_atom": 3.9, "centre_eV": -2.35, "lower_mark_eV": -4.8, "upper_mark_eV": -0.6}}, "states_at_the_fermi_level_per_eV_per_atom": 0.34, "mean_states_per_eV_per_atom_in_ranges_from_the_fermi_level": {"−1.5 to 0 eV": 0.36, "−0.3 to 0 eV": 0.38, "0 to 0.3 eV": 0.31, "0 to 1.5 eV": 0.33}, "shares_at_the_fermi_level_percent": {"Ga 4p": 16, "Ga 4s": 1, "Ag 4d": 1, "the rest": 82}, "states_at_the_fermi_level_per_eV_per_atom_of_its_element": {"Ag 4d": 0.019, "Ga 4s": 0.038, "Ga 4p": 0.53}}, "structure": {"cell": {"a": 4.642, "c": 11.466}, "sites": [["Mg", "1a", 0, 0, 0], ["Mg", "1a", 0, 0, 0.2582], ["Mg", "1a", 0, 0, 0.5252], ["Mg", "1b", "1/3", "2/3", 0.3685], ["Mg", "1b", "1/3", "2/3", 0.8502], ["Mg", "1c", "2/3", "1/3", 0.1467], ["Mg", "1c", "2/3", "1/3", 0.6804], ["Ag", "1a", 0, 0, 0.7625], ["Ag", "1b", "1/3", "2/3", 0.109], ["Ga", "1c", "2/3", "1/3", 0.4205]], "relaxed_in": "r²SCAN", "starting_structure": "a calculated one from the Alexandria database"}, "ground_state": {"method": "r²SCAN", "program": "our DFT code", "energy_above_hull_meV_per_atom": 78, "magnetic_order": "none"}, "notes_on_the_results": {"notes": ["Within 1.5 eV of the Fermi level the density of states, per eV and atom and averaged over about 0.1 eV, is highest (0.40) at −1.35 eV. Within 1.5 eV of the Fermi level it is lowest (0.31) at +1.45 eV.", "The rest of the states lies in shells that aren't named, such as most elements' outer s, or in no orbital, as between the atoms. At the Fermi level it is so large that the named shells are a poor description. Most metals' empty p shells aren't projected on, so their neighbours' counts and shares take in part of that weight."]}, "run_times": {"this_property": ["Our DFT code, r²SCAN single point with density of states (10 atoms, 243 k-points, 1,536-point k-mesh for the density of states): 40 s on 16 vCPUs (Intel Xeon)."]}}